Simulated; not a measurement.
{"series": "A free film of monoclinic (P2₁/c) Hf0.5Zr0.5O2 with (011) faces, 8 layers of cations thick, bare", "what_changes": "the strain", "about": "These values are gathered from the members' own records, and the series may have further members that aren't given here. A pair of members is compared in the methods that have both. The methods disagree on it if two put it in opposite orders, each by more than any stated margin, and it's otherwise too close to tell if one is within that margin. Signs are counted likewise. A percentage is null where the mean size is within the margin. Agreement between methods doesn't show that they're right.", "quantities": [{"quantity": "the mean surface energy of its two faces, in J/m²", "methods_and_checks": ["Single points, in VASP unless another code is named, on r²SCAN+rVV10 structures that the learned potential PET-MAD searched, at 0 K with static nuclei. One-shot HSE06 is HSE06's energy and levels on r²SCAN+rVV10's orbitals, without self-consistency. r²SCAN+rVV10's bare surface energies, as means over Wulff shapes, against 17 measured on oxides, nearly all by calorimetry on powders: 28% off on average (our mark is 25%), and 7 are too large in size; the changes between them are 79% off (mark 50%), and 37 of 49 go the right way. This missed our marks. The measurements disagree too: monoclinic ZrO2 has 3.45 J/m² by its heat of solution (Radha et al., 2009), and 1.93 by that of adsorbing water (Drazin and Castro, 2015). r²SCAN+rVV10's shifts of the outer atoms, against 18 from diffraction on TiO2, Al2O3, MgO and ZnO: 64% off on average (our mark is 40%), and 12 are too large in size; 16 of 18 have the right sign. This missed our marks. A search with twice the effort, from another seed, found a lower form, by over 0.02 J/m², in 0 of 40 bare films that keep their phase. The largest gain was 0.00 J/m², or 0% of their mean surface energy. The records give the forms so found, but a film with no such start may have missed as much."], "members": [{"member": "at -3% biaxial strain", "r²SCAN+rVV10": 1.874, "r²SCAN": 1.627, "PBEsol": 1.535, "LDA": 1.811, "one-shot HSE06": 1.517, "HSE06": 1.515, "PBEsol in Quantum ESPRESSO": 1.551}, {"member": "at -1.5% biaxial strain", "r²SCAN+rVV10": 1.915, "r²SCAN": 1.679, "PBEsol": 1.583, "LDA": 1.839, "one-shot HSE06": 1.569, "HSE06": 1.567}, {"member": "at its crystal's own lattice", "r²SCAN+rVV10": 1.888, "r²SCAN": 1.666, "PBEsol": 1.559, "LDA": 1.757, "one-shot HSE06": 1.547, "HSE06": 1.544}, {"member": "at +1.5% biaxial strain", "r²SCAN+rVV10": 1.825, "r²SCAN": 1.605, "PBEsol": 1.499, "LDA": 1.685, "one-shot HSE06": 1.478, "HSE06": 1.476}, {"member": "at +3% biaxial strain", "r²SCAN+rVV10": 1.748, "r²SCAN": 1.535, "PBEsol": 1.432, "LDA": 1.613, "one-shot HSE06": 1.407, "HSE06": 1.405}, {"member": "with its lattice free", "r²SCAN+rVV10": 1.865, "r²SCAN": 1.644, "PBEsol": 1.537, "LDA": 1.734, "one-shot HSE06": 1.524, "HSE06": 1.522}], "agreement": {"margin": 0.02, "all methods": {"on_each_member's_sign": {"agree": 6, "disagree": 0}, "on_each_pair's_order": {"agree": 12, "disagree": 1, "too_close_to_tell": 2}}, "r²SCAN against r²SCAN+rVV10": {"on_each_member's_sign": {"agree": 6, "disagree": 0}, "on_each_pair's_order": {"agree": 12, "disagree": 0, "too_close_to_tell": 3}, "mean_difference": -0.227, "mean_absolute_difference_as_percent_of_the_mean_size": 12.2, "mean_absolute_difference_in_changes_between_members_as_percent_of_their_mean_size": 21.2}, "PBEsol against r²SCAN+rVV10": {"on_each_member's_sign": {"agree": 6, "disagree": 0}, "on_each_pair's_order": {"agree": 13, "disagree": 0, "too_close_to_tell": 2}, "mean_difference": -0.328, "mean_absolute_difference_as_percent_of_the_mean_size": 17.7, "mean_absolute_difference_in_changes_between_members_as_percent_of_their_mean_size": 13.0}, "LDA against r²SCAN+rVV10": {"on_each_member's_sign": {"agree": 6, "disagree": 0}, "on_each_pair's_order": {"agree": 13, "disagree": 0, "too_close_to_tell": 2}, "mean_difference": -0.113, "mean_absolute_difference_as_percent_of_the_mean_size": 6.1, "mean_absolute_difference_in_changes_between_members_as_percent_of_their_mean_size": 54.4}, "one-shot HSE06 against r²SCAN+rVV10": {"on_each_member's_sign": {"agree": 6, "disagree": 0}, "on_each_pair's_order": {"agree": 13, "disagree": 0, "too_close_to_tell": 2}, "mean_difference": -0.346, "mean_absolute_difference_as_percent_of_the_mean_size": 18.7, "mean_absolute_difference_in_changes_between_members_as_percent_of_their_mean_size": 10.0}, "HSE06 against r²SCAN+rVV10": {"on_each_member's_sign": {"agree": 6, "disagree": 0}, "on_each_pair's_order": {"agree": 13, "disagree": 0, "too_close_to_tell": 2}, "mean_difference": -0.348, "mean_absolute_difference_as_percent_of_the_mean_size": 18.8, "mean_absolute_difference_in_changes_between_members_as_percent_of_their_mean_size": 9.9}}}, {"quantity": "the film's energy over the compound's usual crystal, in meV per cation", "methods_and_checks": ["Single points, in VASP unless another code is named, on r²SCAN+rVV10 structures that the learned potential PET-MAD searched, at 0 K with static nuclei. One-shot HSE06 is HSE06's energy and levels on r²SCAN+rVV10's orbitals, without self-consistency. r²SCAN+rVV10's bare surface energies, as means over Wulff shapes, against 17 measured on oxides, nearly all by calorimetry on powders: 28% off on average (our mark is 25%), and 7 are too large in size; the changes between them are 79% off (mark 50%), and 37 of 49 go the right way. This missed our marks. The measurements disagree too: monoclinic ZrO2 has 3.45 J/m² by its heat of solution (Radha et al., 2009), and 1.93 by that of adsorbing water (Drazin and Castro, 2015). r²SCAN+rVV10's shifts of the outer atoms, against 18 from diffraction on TiO2, Al2O3, MgO and ZnO: 64% off on average (our mark is 40%), and 12 are too large in size; 16 of 18 have the right sign. This missed our marks. A search with twice the effort, from another seed, found a lower form, by over 0.02 J/m², in 0 of 40 bare films that keep their phase. The largest gain was 0.00 J/m², or 0% of their mean surface energy. The records give the forms so found, but a film with no such start may have missed as much."], "members": [{"member": "at -3% biaxial strain", "r²SCAN+rVV10": 583.4, "r²SCAN": 530.0, "PBEsol": 485.8, "LDA": 529.9, "one-shot HSE06": 494.8, "HSE06": 494.6}, {"member": "at -1.5% biaxial strain", "r²SCAN+rVV10": 561.1, "r²SCAN": 501.2, "PBEsol": 465.2, "LDA": 522.1, "one-shot HSE06": 467.6, "HSE06": 467.2}, {"member": "at its crystal's own lattice", "r²SCAN+rVV10": 553.8, "r²SCAN": 488.7, "PBEsol": 457.2, "LDA": 515.3, "one-shot HSE06": 453.7, "HSE06": 453.0}, {"member": "at +1.5% biaxial strain", "r²SCAN+rVV10": 566.1, "r²SCAN": 493.1, "PBEsol": 467.9, "LDA": 540.3, "one-shot HSE06": 457.1, "HSE06": 456.2}, {"member": "at +3% biaxial strain", "r²SCAN+rVV10": 602.6, "r²SCAN": 523.6, "PBEsol": 503.7, "LDA": 592.6, "one-shot HSE06": 490.2, "HSE06": 489.3}, {"member": "with its lattice free", "r²SCAN+rVV10": 546.9, "r²SCAN": 482.3, "PBEsol": 450.9, "LDA": 508.5, "one-shot HSE06": 447.0, "HSE06": 446.4}], "agreement": {"margin": 3.0, "all methods": {"on_each_member's_sign": {"agree": 6, "disagree": 0}, "on_each_pair's_order": {"agree": 12, "disagree": 3}}, "r²SCAN against r²SCAN+rVV10": {"on_each_member's_sign": {"agree": 6, "disagree": 0}, "on_each_pair's_order": {"agree": 13, "disagree": 2}, "mean_difference": -65.8, "mean_absolute_difference_as_percent_of_the_mean_size": 11.6, "mean_absolute_difference_in_changes_between_members_as_percent_of_their_mean_size": 45.1}, "PBEsol against r²SCAN+rVV10": {"on_each_member's_sign": {"agree": 6, "disagree": 0}, "on_each_pair's_order": {"agree": 14, "disagree": 0, "too_close_to_tell": 1}, "mean_difference": -97.2, "mean_absolute_difference_as_percent_of_the_mean_size": 17.1, "mean_absolute_difference_in_changes_between_members_as_percent_of_their_mean_size": 6.1}, "LDA against r²SCAN+rVV10": {"on_each_member's_sign": {"agree": 6, "disagree": 0}, "on_each_pair's_order": {"agree": 14, "disagree": 1}, "mean_difference": -34.2, "mean_absolute_difference_as_percent_of_the_mean_size": 6.0, "mean_absolute_difference_in_changes_between_members_as_percent_of_their_mean_size": 69.1}, "one-shot HSE06 against r²SCAN+rVV10": {"on_each_member's_sign": {"agree": 6, "disagree": 0}, "on_each_pair's_order": {"agree": 13, "disagree": 2}, "mean_difference": -101.0, "mean_absolute_difference_as_percent_of_the_mean_size": 17.7, "mean_absolute_difference_in_changes_between_members_as_percent_of_their_mean_size": 44.5}, "HSE06 against r²SCAN+rVV10": {"on_each_member's_sign": {"agree": 6, "disagree": 0}, "on_each_pair's_order": {"agree": 13, "disagree": 2}, "mean_difference": -101.0, "mean_absolute_difference_as_percent_of_the_mean_size": 17.8, "mean_absolute_difference_in_changes_between_members_as_percent_of_their_mean_size": 45.9}}}, {"quantity": "the film's gap, in eV", "methods_and_checks": ["Single points, in VASP unless another code is named, on r²SCAN+rVV10 structures that the learned potential PET-MAD searched, at 0 K with static nuclei. One-shot HSE06 is HSE06's energy and levels on r²SCAN+rVV10's orbitals, without self-consistency. The crystals' ionisation energies in HSE06, one-shot or self-consistent, against 9 from photoemission on oxides and GaN: 7% off on average (our mark is 10%), and 3 are too large in size; the changes between them are 71% off (mark 50%), and 24 of 27 go the right way. This missed our marks. A search with twice the effort, from another seed, found a lower form, by over 0.02 J/m², in 0 of 40 bare films that keep their phase. The largest gain was 0.00 J/m², or 0% of their mean surface energy. The records give the forms so found, but a film with no such start may have missed as much. One-shot gaps are wider than self-consistent ones by 10% in TiO2, 32% in CeO2, and within 5% of them in our other compounds that had both."], "members": [{"member": "at -3% biaxial strain", "r²SCAN+rVV10": 4.33, "one-shot HSE06": 5.55, "HSE06": 5.45}, {"member": "at -1.5% biaxial strain", "r²SCAN+rVV10": 4.28, "one-shot HSE06": 5.49, "HSE06": 5.38}, {"member": "at its crystal's own lattice", "r²SCAN+rVV10": 4.2, "one-shot HSE06": 5.4, "HSE06": 5.27}, {"member": "at +1.5% biaxial strain", "r²SCAN+rVV10": 4.09, "one-shot HSE06": 5.27, "HSE06": 5.13}, {"member": "at +3% biaxial strain", "r²SCAN+rVV10": 4.11, "one-shot HSE06": 5.28, "HSE06": 5.15}, {"member": "with its lattice free", "r²SCAN+rVV10": 4.28, "one-shot HSE06": 5.47, "HSE06": 5.34}], "agreement": {"margin": 0.05, "all methods": {"on_each_member's_sign": {"agree": 6, "disagree": 0}, "on_each_pair's_order": {"agree": 11, "disagree": 0, "too_close_to_tell": 4}}, "one-shot HSE06 against r²SCAN+rVV10": {"on_each_member's_sign": {"agree": 6, "disagree": 0}, "on_each_pair's_order": {"agree": 11, "disagree": 0, "too_close_to_tell": 4}, "mean_difference": 1.19, "mean_absolute_difference_as_percent_of_the_mean_size": 28.4, "mean_absolute_difference_in_changes_between_members_as_percent_of_their_mean_size": 19.6}, "HSE06 against r²SCAN+rVV10": {"on_each_member's_sign": {"agree": 6, "disagree": 0}, "on_each_pair's_order": {"agree": 11, "disagree": 0, "too_close_to_tell": 4}, "mean_difference": 1.07, "mean_absolute_difference_as_percent_of_the_mean_size": 25.4, "mean_absolute_difference_in_changes_between_members_as_percent_of_their_mean_size": 33.0}}}, {"quantity": "the crystal's ionisation energy through the film's faces, as their mean, in eV", "methods_and_checks": ["Single points, in VASP unless another code is named, on r²SCAN+rVV10 structures that the learned potential PET-MAD searched, at 0 K with static nuclei. One-shot HSE06 is HSE06's energy and levels on r²SCAN+rVV10's orbitals, without self-consistency. The crystals' ionisation energies in HSE06, one-shot or self-consistent, against 9 from photoemission on oxides and GaN: 7% off on average (our mark is 10%), and 3 are too large in size; the changes between them are 71% off (mark 50%), and 24 of 27 go the right way. This missed our marks. A search with twice the effort, from another seed, found a lower form, by over 0.02 J/m², in 0 of 40 bare films that keep their phase. The largest gain was 0.00 J/m², or 0% of their mean surface energy. The records give the forms so found, but a film with no such start may have missed as much. One-shot gaps are wider than self-consistent ones by 10% in TiO2, 32% in CeO2, and within 5% of them in our other compounds that had both."], "members": [{"member": "at -3% biaxial strain", "r²SCAN+rVV10": 7.57, "one-shot HSE06": 8.31, "HSE06": 8.3}, {"member": "at -1.5% biaxial strain", "r²SCAN+rVV10": 7.29, "one-shot HSE06": 8.02, "HSE06": 7.99}, {"member": "at its crystal's own lattice", "r²SCAN+rVV10": 6.31, "one-shot HSE06": 7.04, "HSE06": 6.97}, {"member": "at +1.5% biaxial strain", "r²SCAN+rVV10": 6.2, "one-shot HSE06": 6.93, "HSE06": 6.85}, {"member": "at +3% biaxial strain", "r²SCAN+rVV10": 6.21, "one-shot HSE06": 6.94, "HSE06": 6.87}, {"member": "with its lattice free", "r²SCAN+rVV10": 6.43, "one-shot HSE06": 7.16, "HSE06": 7.09}], "agreement": {"margin": 0.05, "all methods": {"on_each_member's_sign": {"agree": 6, "disagree": 0}, "on_each_pair's_order": {"agree": 14, "disagree": 0, "too_close_to_tell": 1}}, "one-shot HSE06 against r²SCAN+rVV10": {"on_each_member's_sign": {"agree": 6, "disagree": 0}, "on_each_pair's_order": {"agree": 14, "disagree": 0, "too_close_to_tell": 1}, "mean_difference": 0.732, "mean_absolute_difference_as_percent_of_the_mean_size": 11.0, "mean_absolute_difference_in_changes_between_members_as_percent_of_their_mean_size": 0.5}, "HSE06 against r²SCAN+rVV10": {"on_each_member's_sign": {"agree": 6, "disagree": 0}, "on_each_pair's_order": {"agree": 14, "disagree": 0, "too_close_to_tell": 1}, "mean_difference": 0.677, "mean_absolute_difference_as_percent_of_the_mean_size": 10.1, "mean_absolute_difference_in_changes_between_members_as_percent_of_their_mean_size": 5.1}}}, {"quantity": "the mean surface stress, in N/m", "methods_and_checks": ["Single points, in VASP unless another code is named, on r²SCAN+rVV10 structures that the learned potential PET-MAD searched, at 0 K with static nuclei. One-shot HSE06 is HSE06's energy and levels on r²SCAN+rVV10's orbitals, without self-consistency. It hasn't been checked against measurements. A search with twice the effort, from another seed, found a lower form, by over 0.02 J/m², in 0 of 40 bare films that keep their phase. The largest gain was 0.00 J/m², or 0% of their mean surface energy. The records give the forms so found, but a film with no such start may have missed as much."], "members": [{"member": "at -3% biaxial strain", "r²SCAN+rVV10": 3.68}, {"member": "at -1.5% biaxial strain", "r²SCAN+rVV10": 2.82}, {"member": "at its crystal's own lattice", "r²SCAN+rVV10": 0.25}, {"member": "at +1.5% biaxial strain", "r²SCAN+rVV10": -0.67}, {"member": "at +3% biaxial strain", "r²SCAN+rVV10": -0.94}]}]}